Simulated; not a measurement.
{"formula": "Y2Co2SiC", "space_group": "Immm", "property": "electric field gradients and quadrupole couplings", "method": {"name": "r²SCAN", "program": "dft", "known_error": "In our tests on 74 crystals, none a known magnet or with a U, 83 quadrupole couplings lay typically 10% from the measured ones, but small ones can be far off, and in four salts with nearly degenerate d orbitals Fe's Mössbauer splittings were mostly 1.6 to 3 times too large."}, "notes": ["The gradients are for atoms at rest. Vzz is the tensor's principal value of largest size. A coupling is the size of eQVzz/h, for the isotope's tabulated quadrupole moment Q (Stone, IAEA, INDC(NDS)-0833, 2021).", "The gradients are those of the magnetic state, whose order, uneven filling of the orbitals or slight distortion can give a site a gradient or an asymmetry that the structure's symmetry forbids. Where it makes a site's atoms differ, the largest is given. An NQR line leaves out the hyperfine field of that order, which would split it.", "The remaining notes are on the crystal's structure and ground state.", "r²SCAN can give a metal moments that are too large, or that the real one lacks, and can choose the wrong order."], "caution": "Some of these results are doubtful; see the notes after them.", "structure": {"cell": {"a": 3.781, "b": 6.089, "c": 8.601}, "sites": [["Y", "4i", 0, 0, 0.3074], ["Co", "4g", 0, 0.2085, 0], ["Si", "2b", 0, 0.5, 0.5], ["C", "2d", 0.5, 0, 0.5]], "relaxed_in": "r²SCAN", "starting_structure": "a calculated one, made by putting other elements into a structure from the Materials Project or the Crystallography Open Database and relaxing it with the learned potential PET-OMat"}, "values": {"sites": {"Y": {"Vzz_1e21_V_per_m2": 7.31, "asymmetry": 0.96}, "Co": {"Vzz_1e21_V_per_m2": -5.35, "asymmetry": 0.29, "Vzz_axis": "along b (towards a neighbouring C)", "isotope": "59Co", "quadrupole_coupling_size_MHz": 54.4, "highest_NQR_line_MHz": 11.6}, "Si": {"Vzz_1e21_V_per_m2": -5.26, "asymmetry": 0.75}, "C": {"Vzz_1e21_V_per_m2": -2.47, "asymmetry": 0.38}}}, "ground_state": {"method": "r²SCAN", "program": "dft", "energy_above_hull_meV_per_atom": 0, "magnetic_order": "antiferromagnetic"}, "notes_on_the_results": {"notes": ["By Löwdin's projections, Co's d orbitals hold 7.89 electrons, and dxy + dx²−y² − (dxz + dyz)/2 − dz² is +0.28, with z along the axis of Vzz. These counts move charge from anions to cations, so they compare only between sites with like neighbours, and to about 0.03 electron. A positive imbalance makes Vzz more positive, but uneven p orbitals, which aren't counted, often outweigh it.", "At Y, Si and C, a coarser mesh of k-points may change the gradient by up to a quarter, or by 0.04 × 10²¹ V/m² where it is small.", "Where the asymmetry is near 1, Vzz's sign and axis say little."]}, "run_times": {"this_property": ["r²SCAN single point with electric field gradients, 2 runs (12 atoms, spin-polarised): 69 s (504 k-points) and 2.2 min (1,008 k-points) on 16 vCPUs (AMD EPYC).", "r²SCAN single point (12 atoms, 504 k-points, spin-polarised): 71 s on 16 vCPUs (AMD EPYC).", "Together these used 73 vCPU-minutes."]}}